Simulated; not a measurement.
{"material": "amorphous SiO₂/largely crystalline HfO₂ with an oxide layer of 50% Dy and 50% Nb", "family": "dipole layers between amorphous silica and largely crystalline hafnia", "design": {"dopant": "Dy", "codopant": "Nb", "share": 50}, "added_cations_1e14_per_cm2": {"Dy": 3.63, "Nb": 3.63}, "method": "Learned potentials made this structure. NEP89 quenched the two films, and PET-MAD relaxed them, and then, with every mass set to 25 u, melted the middle of the stack at 5000 K, held it at 3200 K for 4.5 ps, cooled it to 1400 K in 9 ps and then to 100 K, and relaxed it. r²SCAN in our DFT code at 500 eV (PAW, Γ point, dipole correction) then relaxed it for up to 12 steps, towards 0.12 eV/Å. Atoms tagged 0 stayed where the potentials put them, and those tagged 2 moved as one body. The undoped stacks' and crystalline oxides' values were calculated beforehand in our DFT code, with the same PAW files. A threshold shift is the vacuum step of a blank, which is the same stack with a layer of HfO₂, less this stack's. The learned potential is poor for open 4f shells, so it melted Y in place of Dy, and only the DFT relaxation tells the two apart. There Dy is trivalent, with its 4f electrons held in the core, so their levels are left out of the gap.", "check_against_measurements": "This method missed its check: for six elements, differences between mean shifts were 0.32 V off, where 0.25 was allowed and predicting no change gives 0.44. That supports a large change's direction, and not its size. The other quantities are unchecked. Measured with Dy alone, in other stacks: about −0.25 V from a 1 nm cap, of which an unknown share reached the interface (Van Elshocht et al., Journal of Vacuum Science and Technology B 27, 209, 2009). No measured shift was compared for Nb.", "limits": "There is no silicon channel, gate metal or fixed charge, and the layer was put at the interface by hand. The potentials have no explicit long-range electrostatics. PET-MAD's energies favour large dipoles more than r²SCAN's do, so it probably exaggerates differences between layers. The slab's free faces can set its gap. The melt's height is fixed by an assumed volume for each oxide, which the added thickness mostly repeats.", "note": "This is one small glass. Its step scatters from glass to glass by 0.6 to 1.2 V, depending on the layer, so only the mean of many is a prediction. A state's shares are as our DFT code divides it among the atoms, and another division would give other shares.", "caution": "Some of these results are doubtful; see the notes after them.", "zero_of_the_shifts": "The blank only adds HfO₂ to HfO₂, which should shift nothing, yet its vacuum step lies 0.26 ± 0.05 V from that of the stack with no layer, for an unknown cause. So the zero of these shifts is unsure by about that much, and those from the blank were mostly more negative than the measured ones.", "threshold_shift_of_all_cells_V": {"mean": -0.308, "standard_error": 0.074, "cells": 126, "mean_from_the_stack_with_no_layer": -0.041}, "r2SCAN": {"vacuum_step_hafnia_less_silica_eV": -1.747, "slab_gap_eV": 3.594, "highest_filled_state_shares": {"O": 0.95, "Si": 0.0, "Hf": 0.01, "Nb": 0.01, "Dy": 0.02}, "lowest_empty_state_shares": {"O": 0.3, "Si": 0.01, "Hf": 0.04, "Nb": 0.64, "Dy": 0.0}, "threshold_shift_V": 0.325, "largest_force_left_eV_per_angstrom": 0.114, "dopants": {"Dy": {"effective_coordination_number": 5.14, "oxygen_bond_angstrom": 2.258, "share_of_its_oxygens_on_Si": 0.2, "share_of_its_oxygens_on_Hf": 0.33}, "Nb": {"effective_coordination_number": 4.78, "oxygen_bond_angstrom": 1.927, "share_of_its_oxygens_on_Si": 0.11, "share_of_its_oxygens_on_Hf": 0.5}}, "Si_O_Si_bridges": 46, "oxygens_on_one_Si": 4, "O_O_bonds": 0}, "structure_from_the_learned_potentials": {"cell_angstrom": [10.5, 10.5, 30.0], "elements": "O O Si O O O O O O Si Si O Si Si Si O O O Si O O O Si O O O Si Si O O Si O O O Si O Si O O Si O O O O O Si O Si O Si Si O O Si Si Si O O O O O Si O O O O Si Si O O O O Hf Hf O Hf O O Hf O Hf O O Hf Hf O Hf O Hf O O O O O O Hf O O O O O Hf O Hf O O Hf Hf O O Hf O O O O O O O O O Hf O O O O Hf O O Hf Hf Hf O O Hf O Hf Hf O O O O O Hf O O O Nb Nb Nb O Dy O O Dy Nb O O O O Dy O O O O O Dy O O", "tags": "100001000111110101000100000111101001000111011101100111001001000100101010111212121111222121222211111122111121212122212122121122121111222222221122111111111111111111111111", "positions_angstrom": [[5.403, 4.532, 10.39], [2.27, 1.735, 8.62], [4.449, 5.534, 6.422], [8.019, 7.15, 5.43], [8.524, 3.012, 6.654], [0.747, 4.32, 10.597], [5.318, 6.712, 5.681], [0.569, 9.319, 8.87], [6.514, 10.289, 7.92], [2.851, 0.755, 9.766], [2.102, 7.801, 11.983], [5.751, 8.573, 9.882], [9.591, 1.767, 12.848], [1.642, 0.194, 12.364], [6.81, 8.898, 8.737], [5.414, 1.875, 12.814], [5.598, 1.404, 6.057], [8.321, 9.049, 9.364], [6.651, 0.181, 6.322], [6.735, 7.722, 7.628], [9.37, 0.597, 8.073], [2.682, 9.5, 15.116], [8.494, 4.187, 7.767], [1.124, 5.967, 8.545], [9.398, 8.479, 7.121], [2.342, 7.92, 7.399], [1.857, 1.486, 7.032], [9.791, 3.59, 10.443], [4.196, 1.132, 10.597], [2.885, 6.96, 13.086], [5.42, 3.393, 13.426], [7.057, 4.287, 8.467], [5.257, 6.844, 11.792], [2.818, 5.676, 6.328], [5.484, 4.293, 8.812], [9.428, 3.277, 13.499], [4.62, 2.615, 6.555], [8.17, 0.663, 5.885], [8.886, 5.684, 7.351], [4.893, 8.383, 11.223], [1.637, 0.643, 10.822], [8.701, 5.89, 13.586], [1.88, 10.378, 6.8], [3.304, 8.382, 11.015], [9.694, 2.132, 11.212], [1.501, 5.681, 10.136], [4.791, 5.529, 8.018], [4.453, 5.396, 11.396], [5.258, 9.696, 12.156], [1.972, 9.331, 8.034], [1.638, 6.504, 7.079], [8.689, 4.49, 11.273], [0.544, 1.034, 13.202], [8.462, 4.458, 12.902], [9.27, 1.555, 6.75], [6.573, 7.714, 6.008], [1.064, 6.96, 11.037], [0.367, 1.914, 6.473], [4.869, 4.063, 5.822], [4.957, 3.309, 14.978], [4.868, 2.918, 8.156], [9.285, 6.987, 6.468], [3.149, 9.836, 9.026], [6.888, 4.086, 13.272], [9.59, 3.572, 8.795], [6.321, 9.27, 5.535], [4.542, 0.69, 12.141], [9.541, 9.507, 8.377], [4.386, 4.447, 12.709], [3.066, 2.214, 6.235], [3.091, 5.517, 10.517], [0.346, 6.641, 6.077], [4.735, 4.387, 20.348], [8.404, 4.444, 20.514], [10.021, 0.546, 20.962], [3.106, 0.709, 23.033], [3.432, 3.016, 17.342], [8.356, 9.8, 22.554], [4.723, 9.562, 20.441], [6.605, 7.396, 24.568], [9.939, 1.991, 19.134], [10.29, 10.315, 16.087], [8.17, 7.85, 19.735], [6.646, 1.315, 18.706], [10.106, 5.956, 23.044], [3.102, 4.582, 24.518], [8.359, 3.292, 24.141], [2.789, 8.69, 20.059], [4.857, 8.543, 24.138], [5.991, 8.902, 15.149], [1.357, 7.072, 22.752], [4.855, 1.827, 22.748], [4.856, 7.075, 22.75], [3.104, 9.833, 24.501], [5.19, 2.583, 19.52], [8.517, 9.632, 20.382], [1.458, 2.191, 15.449], [10.179, 3.304, 20.651], [10.487, 8.791, 19.848], [8.534, 0.372, 18.802], [10.104, 7.395, 24.567], [3.106, 5.956, 23.044], [3.211, 0.559, 20.902], [1.338, 4.593, 20.295], [4.769, 0.188, 18.736], [1.402, 6.23, 19.01], [6.605, 5.959, 23.041], [1.273, 3.784, 16.571], [10.11, 2.142, 24.561], [6.544, 0.638, 16.834], [8.356, 8.546, 24.139], [5.136, 7.828, 19.745], [8.361, 4.551, 22.561], [1.36, 1.826, 22.742], [1.352, 9.798, 22.554], [6.563, 5.219, 20.864], [6.608, 9.838, 24.51], [6.618, 0.105, 20.645], [4.862, 9.799, 22.555], [10.111, 4.584, 24.519], [1.375, 10.05, 20.481], [3.106, 2.139, 24.568], [3.6, 7.952, 17.25], [2.683, 5.105, 16.166], [4.852, 4.548, 22.562], [4.856, 3.292, 24.143], [10.031, 5.828, 20.874], [6.607, 4.585, 24.512], [3.273, 1.757, 18.926], [3.425, 7.043, 18.982], [9.904, 7.052, 19.066], [2.683, 0.494, 17.232], [8.355, 7.075, 22.75], [10.108, 0.707, 23.034], [6.606, 2.145, 24.564], [1.356, 8.542, 24.139], [6.606, 0.71, 23.036], [3.109, 7.392, 24.57], [10.106, 9.836, 24.509], [8.358, 1.826, 22.748], [7.912, 2.761, 19.57], [3.181, 5.751, 20.882], [1.359, 3.291, 24.14], [1.356, 4.547, 22.559], [8.51, 8.153, 14.804], [4.488, 5.267, 18.508], [8.273, 4.281, 17.066], [9.643, 6.732, 15.371], [1.502, 0.322, 15.775], [6.464, 3.707, 17.207], [4.59, 9.83, 16.538], [8.479, 0.824, 13.506], [9.838, 7.384, 17.132], [6.638, 6.97, 14.447], [4.617, 4.388, 16.55], [0.786, 7.038, 14.769], [2.899, 3.287, 20.277], [8.744, 5.233, 18.631], [7.748, 5.744, 15.985], [2.894, 7.141, 15.216], [4.971, 5.972, 15.568], [0.905, 3.538, 18.5], [9.254, 2.639, 17.241], [1.308, 9.122, 12.518], [1.27, 1.052, 19.174], [8.014, 10.229, 15.323], [10.094, 4.807, 16.065], [3.125, 0.586, 12.935]]}, "structure_after_r2SCAN": {"cell_angstrom": [10.5, 10.5, 30.0], "elements": "O O Si O O O O O O Si Si O Si Si Si O O O Si O O O Si O O O Si Si O O Si O O O Si O Si O O Si O O O O O Si O Si O Si Si O O Si Si Si O O O O O Si O O O O Si Si O O O O Hf Hf O Hf O O Hf O Hf O O Hf Hf O Hf O Hf O O O O O O Hf O O O O O Hf O Hf O O Hf Hf O O Hf O O O O O O O O O Hf O O O O Hf O O Hf Hf Hf O O Hf O Hf Hf O O O O O Hf O O O Nb Nb Nb O Dy O O Dy Nb O O O O Dy O O O O O Dy O O", "tags": "100001000111110101000100000111101001000111011101100111001001000100101010111212121111222121222211111122111121212122212122121122121111222222221122111111111111111111111111", "positions_angstrom": [[5.376, 4.54, 10.385], [2.27, 1.735, 8.62], [4.449, 5.534, 6.422], [8.019, 7.15, 5.43], [8.524, 3.012, 6.654], [0.673, 4.322, 10.633], [5.318, 6.712, 5.681], [0.569, 9.319, 8.87], [6.514, 10.289, 7.92], [2.82, 0.753, 9.767], [2.014, 7.806, 11.903], [5.741, 8.558, 9.876], [9.478, 1.773, 12.82], [1.55, 0.183, 12.331], [6.81, 8.898, 8.737], [5.299, 1.835, 12.87], [5.598, 1.404, 6.057], [8.318, 9.051, 9.363], [6.651, 0.181, 6.322], [6.735, 7.722, 7.628], [9.37, 0.597, 8.073], [2.251, 9.613, 15.002], [8.494, 4.187, 7.767], [1.124, 5.967, 8.545], [9.398, 8.479, 7.121], [2.342, 7.92, 7.399], [1.857, 1.486, 7.032], [9.73, 3.576, 10.443], [4.152, 1.139, 10.609], [2.782, 6.999, 13.034], [5.265, 3.376, 13.427], [7.057, 4.287, 8.467], [5.173, 6.838, 11.788], [2.818, 5.676, 6.328], [5.484, 4.293, 8.812], [9.315, 3.294, 13.442], [4.62, 2.615, 6.555], [8.17, 0.663, 5.885], [8.886, 5.684, 7.351], [4.82, 8.37, 11.17], [1.584, 0.676, 10.805], [8.474, 5.899, 13.458], [1.88, 10.378, 6.8], [3.238, 8.342, 10.936], [9.653, 2.11, 11.194], [1.44, 5.657, 10.128], [4.791, 5.529, 8.018], [4.386, 5.38, 11.361], [5.16, 9.67, 12.131], [1.972, 9.331, 8.034], [1.638, 6.504, 7.079], [8.558, 4.436, 11.214], [0.433, 0.986, 13.213], [8.297, 4.434, 12.841], [9.27, 1.555, 6.75], [6.573, 7.714, 6.008], [0.979, 6.944, 10.992], [0.367, 1.914, 6.473], [4.869, 4.063, 5.822], [4.692, 3.365, 14.938], [4.868, 2.918, 8.156], [9.285, 6.987, 6.468], [3.149, 9.836, 9.026], [6.758, 3.994, 13.257], [9.59, 3.572, 8.795], [6.321, 9.27, 5.535], [4.456, 0.668, 12.145], [9.541, 9.507, 8.377], [4.27, 4.417, 12.649], [3.066, 2.214, 6.235], [3.031, 5.496, 10.487], [0.346, 6.641, 6.077], [4.296, 4.485, 20.19], [7.961, 4.553, 20.344], [9.58, 0.66, 20.793], [2.659, 0.789, 22.865], [2.984, 3.193, 17.202], [7.909, 9.881, 22.386], [4.276, 9.684, 20.275], [6.158, 7.476, 24.399], [9.496, 2.099, 18.971], [9.905, 10.45, 15.996], [7.738, 7.958, 19.539], [6.226, 1.433, 18.55], [9.659, 6.036, 22.876], [2.655, 4.662, 24.35], [7.912, 3.372, 23.972], [2.341, 8.835, 19.833], [4.41, 8.624, 23.97], [5.635, 8.998, 15.061], [0.91, 7.153, 22.584], [4.408, 1.907, 22.579], [4.409, 7.155, 22.581], [2.657, 9.913, 24.333], [4.751, 2.701, 19.344], [8.083, 9.729, 20.206], [0.997, 2.37, 15.339], [9.74, 3.414, 20.488], [10.051, 8.898, 19.686], [8.101, 0.462, 18.628], [9.657, 7.475, 24.399], [2.659, 6.036, 22.876], [2.763, 0.676, 20.739], [0.89, 4.696, 20.127], [4.349, 0.304, 18.563], [0.976, 6.327, 18.835], [6.158, 6.039, 22.873], [0.921, 3.958, 16.447], [9.663, 2.222, 24.393], [6.141, 0.761, 16.681], [7.909, 8.626, 23.971], [4.682, 7.923, 19.671], [7.914, 4.631, 22.393], [0.913, 1.906, 22.574], [0.904, 9.878, 22.386], [6.121, 5.314, 20.708], [6.161, 9.918, 24.342], [6.179, 0.198, 20.48], [4.414, 9.879, 22.387], [9.664, 4.665, 24.35], [0.928, 10.171, 20.307], [2.659, 2.219, 24.399], [3.25, 8.089, 17.129], [2.325, 5.284, 16.054], [4.404, 4.629, 22.394], [4.408, 3.372, 23.974], [9.595, 5.941, 20.708], [6.159, 4.665, 24.344], [2.834, 1.873, 18.737], [3.0, 7.164, 18.841], [9.479, 7.17, 18.883], [2.3, 0.682, 17.026], [7.908, 7.155, 22.582], [9.661, 0.787, 22.866], [6.159, 2.225, 24.395], [0.909, 8.622, 23.971], [6.159, 0.79, 22.868], [2.661, 7.473, 24.402], [9.658, 9.916, 24.341], [7.91, 1.906, 22.58], [7.475, 2.842, 19.472], [2.737, 5.853, 20.719], [0.912, 3.371, 23.972], [0.909, 4.627, 22.391], [8.158, 8.255, 14.597], [4.087, 5.395, 18.366], [7.877, 4.432, 16.897], [9.29, 6.833, 15.178], [1.082, 0.485, 15.588], [6.058, 3.904, 17.123], [4.193, 9.964, 16.393], [8.333, 0.857, 13.441], [9.44, 7.505, 16.95], [6.249, 7.11, 14.291], [4.249, 4.536, 16.447], [0.458, 7.076, 14.595], [2.454, 3.401, 20.094], [8.314, 5.36, 18.478], [7.357, 5.884, 15.796], [2.545, 7.289, 15.127], [4.614, 6.08, 15.442], [0.445, 3.641, 18.338], [8.729, 2.738, 17.11], [1.197, 9.119, 12.396], [0.83, 1.149, 18.983], [7.679, 10.308, 15.24], [9.698, 4.919, 15.947], [3.031, 0.554, 12.919]]}, "notes_on_the_results": {"known_limit": "Where our DFT code holds a lanthanide's 4f shell in the core, it uses pslibrary's PAW files with an added f projector. That projector was set by agreement with VASP, so a repeat in VASP isn't wholly independent. "}, "run_times": ["melt and quench of 2 cells with the learned potential PET-MAD, 64 runs (168 atoms): 1,987 to 5,715 s each on 4 vCPUs (AMD EPYC, Intel Xeon).", "r²SCAN relaxation in our DFT code, 127 runs (168 atoms): 121 to 622 s each on 16 vCPUs (AMD EPYC, Intel Xeon).", "HSE06 single point in our DFT code, 4 runs (168 atoms): 424 to 1,151 s each on 16 vCPUs (AMD EPYC, Intel Xeon)."]}